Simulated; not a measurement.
{"formula": "ZrAgZnSn", "space_group": "Pmmm", "property": "Mössbauer parameters", "of": {"nucleus": "119Sn"}, "method": {"name": "r²SCAN", "program": "dft", "known_error": "In our tests its isomer shifts missed 27 measured ones by 0.12 mm/s on average, and its splittings were typically a quarter off, and too large for tin(II)."}, "notes": ["The parameters are for atoms at rest. Velocities are for the γ ray of 23.87 keV. The splitting has the sign of eQVzz, for the excited level's tabulated quadrupole moment Q of −132 mb (Stone, IAEA, INDC(NDS)-0833, 2021).", "The isomer shift is against CaSnO₃ or SnO₂, from the density at the nucleus by a straight line that is fitted to the measured shifts of 27 sites. How well it ranks similar crystals hasn't been tested.", "Spin–orbit coupling is left out, which can move the gradients at and beside Sn. In our tests it moved some heavy elements' by next to nothing, and Bi's in Bi₂Se₃ by over half."], "values": {"sites": {"Sn": {"isomer_shift_mm_per_s": 1.85, "quadrupole_splitting_mm_per_s": -1.94, "Vzz_1e21_V_per_m2": 23.4, "asymmetry": 0.15, "Vzz_axis": "along c"}}}, "structure": {"cell": {"a": 4.115, "b": 4.227, "c": 4.387}, "sites": [["Zr", "1a", 0, 0, 0], ["Ag", "1g", 0, 0.5, 0.5], ["Zn", "1d", 0.5, 0, 0.5], ["Sn", "1f", 0.5, 0.5, 0]], "relaxed_in": "r²SCAN", "starting_structure": "a calculated one from the Alexandria database"}, "ground_state": {"method": "r²SCAN", "program": "dft", "energy_above_hull_meV_per_atom": 40, "magnetic_order": "none"}, "notes_on_the_results": {"notes": ["By Löwdin's projections, Sn's valence shell holds 1.47 s and 3.26 p electrons, of which the p orbital along the axis of Vzz holds 1.00 electrons, and the two across it 1.13 each on average. These counts move charge from anions to cations, so they compare only between sites with like neighbours, and to about 0.03 electron. In our tests an imbalance of under 0.2 electron followed the gradient poorly. In a few test crystals an s electron was worth about +3.6 mm/s of shift, and a p electron −0.4."]}, "run_times": {"this_property": ["r²SCAN single point with electric field gradients, 2 runs (4 atoms): 13 s (5,096 k-points) and 25 s (12,996 k-points) on 16 vCPUs (AMD EPYC).", "r²SCAN single point (4 atoms, 2,662 k-points): 36 s on 4 vCPUs (AMD EPYC).", "Together these used 13 vCPU-minutes."]}}